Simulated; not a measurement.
{"material": "amorphous Zr₃₃Si₃₁Ti₁₉Hf₁₇ oxide", "nominal_atomic_percent": {"Hf": 5.67, "O": 66.67, "Si": 10.33, "Ti": 6.33, "Zr": 11.0}, "how_its_cells_were_made": "The learned potential PET-MAD-S 1.6 cooled 6 melts of about 100 atoms (starting temperature 3800 to 4300 K) at 84 to 95 K/ps, with its pressure corrected to DFT's, to 45% of their starting temperature, and then to 300 K in a few ps. VASP, in r²SCAN+rVV10 without spin, then relaxed each glass's atoms and volume at 0 K. Springs kept the hot anions from pairing. So fast a quench leaves more disorder than a real glass has, and the composition may really crystallise or unmix.", "cell": "Number 5 of 6. One cell's values scatter about the glass's.", "atoms_in_the_cell": {"Hf": 5, "O": 68, "Si": 11, "Ti": 7, "Zr": 11}, "structure": {"method": "A learned potential's quench, last relaxed in r²SCAN+rVV10 by our DFT code.", "cubic_cell_side_angstrom": 10.946, "positions_angstrom": {"Hf": [[5.98, 10.48, 3.7], [3.4, 9.64, 5.41], [10.89, 2.6, 2.71], [7.88, 2.75, 5.22], [9.39, 8.71, 4.98]], "O": [[2.6, 3.55, 8.5], [5.24, 8.77, 4.67], [8.61, 1.62, 9.58], [0.55, 7.66, 4.37], [3.85, 1.35, 8.28], [8.35, 2.43, 7.11], [0.9, 2.84, 6.62], [4.34, 0.26, 4.68], [5.86, 8.98, 10.27], [6.67, 2.48, 0.67], [10.44, 10.3, 5.51], [9.72, 2.29, 0.91], [10.08, 9.44, 3.03], [6.28, 10.54, 8.14], [3.38, 3.15, 3.45], [6.8, 6.48, 9.81], [10.93, 6.71, 2.04], [3.43, 8.67, 9.75], [6.83, 1.05, 4.72], [9.14, 4.6, 5.42], [7.5, 7.72, 1.5], [1.47, 6.31, 9.47], [7.5, 10.43, 1.07], [5.51, 6.23, 2.39], [0.43, 8.84, 9.59], [7.9, 4.11, 9.17], [7.93, 9.03, 6.28], [2.74, 7.63, 2.29], [10.37, 5.01, 7.81], [6.67, 3.47, 3.53], [5.86, 7.8, 7.81], [0.13, 4.54, 0.04], [1.87, 0.16, 6.23], [9.88, 6.94, 6.01], [9.69, 6.7, 10.26], [5.6, 5.1, 8.02], [4.05, 2.69, 0.84], [5.15, 0.33, 0.08], [3.49, 2.37, 6.01], [0.23, 2.38, 9.36], [1.51, 9.81, 0.87], [7.68, 9.31, 3.68], [3.68, 4.85, 6.14], [0.76, 4.1, 3.74], [9.0, 2.25, 3.53], [1.75, 9.87, 4.05], [5.35, 1.18, 2.54], [1.26, 7.98, 7.03], [0.69, 1.36, 4.09], [1.57, 2.45, 1.56], [9.65, 4.5, 2.45], [7.97, 6.05, 7.45], [8.73, 8.88, 9.07], [8.67, 7.0, 3.78], [3.59, 6.8, 8.2], [5.37, 9.37, 2.01], [1.15, 5.6, 5.62], [5.97, 3.18, 5.98], [4.65, 6.43, 0.05], [3.78, 9.57, 7.29], [2.81, 4.85, 1.61], [7.85, 5.09, 0.92], [6.21, 6.21, 5.18], [1.98, 10.94, 9.33], [9.85, 8.84, 0.62], [6.13, 2.38, 8.63], [3.07, 7.48, 5.35], [10.57, 0.19, 10.55]], "Si": [[0.85, 0.01, 4.95], [10.03, 1.7, 10.35], [2.91, 3.24, 1.87], [1.48, 7.17, 5.66], [5.99, 9.92, 0.63], [0.96, 10.26, 10.38], [7.72, 2.56, 8.6], [9.34, 5.6, 6.74], [9.84, 8.27, 10.03], [5.32, 1.71, 1.0], [7.09, 5.39, 8.62]], "Ti": [[4.85, 7.45, 9.4], [2.03, 7.76, 8.72], [6.62, 6.35, 0.72], [3.76, 6.35, 1.68], [9.99, 5.63, 0.84], [7.26, 9.07, 7.92], [8.61, 9.21, 1.89]], "Zr": [[4.62, 3.24, 7.59], [0.81, 4.41, 9.05], [10.39, 5.76, 4.02], [4.42, 10.51, 8.9], [0.95, 8.62, 2.37], [2.07, 3.73, 5.32], [6.63, 7.39, 3.73], [1.87, 1.59, 7.86], [4.71, 6.49, 6.4], [7.92, 3.25, 2.01], [4.97, 2.26, 4.48]]}}, "density": {"method": "The volume that VASP's r²SCAN+rVV10 gave after the learned potential's quench.", "known_error": "It was 4% from the measured density (root mean square) in 45 oxide glasses and dense films.", "g_per_cm3": 4.59}, "thermal_conductivity": {"method": "Calculated by the harmonic theory of Allen and Feldman, in r²SCAN+rVV10 without spin, by our plane-wave PAW DFT code. That relaxed the cell's atoms again at its volume, to 0.003 eV/Å, and found its force constants by perturbation theory, at 500 eV and Γ. They were interpolated to 4×4×4 wavevectors, with the long-ranged forces of the Born charges. A mode's diffusivity sums its couplings to the others by the heat flux, and we gave that sum's delta function a Gaussian's standard deviation of 1.2 meV, which is four spacings of the lower half of the modes. The modes have Bose–Einstein statistics, and the structure is frozen at every temperature. Anharmonicity, the long free paths of sound waves, any electrons' heat and a film's interfaces are left out.", "known_error": "It usually reads low, and it failed its check on films. For about 55 bulk oxide glasses at room temperature, it gave a median 0.8 of the measured value, and 0.65 to 1.1 for eight in ten. About a quarter of those were measured as diffusivities, which we multiplied by our own heat capacities. For 19 oxide and nitride films the median was 0.8 too, but that range was 0.5 to 1.6, and it predicted the changes between one laboratory's films no better than assuming none. In–Zn and In–Ga–Zn oxides read 0.45 to 0.75, and no oxide of Hf or Zr could be checked. Other temperatures are nearly unchecked, and the cold values can be much lower still, as Si₃N₄'s was at 100 K.", "at_300_k_w_per_m_k": 0.788, "along_x_y_and_z_at_300_k_w_per_m_k": [0.838, 0.782, 0.743], "by_temperature_w_per_m_k": {"100 K": 0.378, "150 K": 0.532, "200 K": 0.644, "250 K": 0.726, "300 K": 0.788, "400 K": 0.869, "500 K": 0.918, "600 K": 0.948}}, "dielectric_response": {"method": "Perturbation theory in r²SCAN+rVV10 by our DFT code, on a shifted 2×2×2 mesh, with the ions' part from the harmonic modes at Γ. One soft mode can dominate that part in a cell.", "known_error": "These weren't themselves checked against measurements. In 356 oxide cells both constants were a median 2% above those of a method in VASP, whose static constant erred by about 25% against measured oxides. That one was 1.6 to 1.8 times too high for five of nine films with much La or Zr, and only 0.4 to 0.6 of the four highest measured constants, those of Nb₂O₅, SrTa₂O₆, LaLuO₃ and a bismuth borate.", "electronic_dielectric_constant": 3.75, "static_dielectric_constant": 16.9, "mean_born_charges_e": {"Hf": 4.83, "O": -2.21, "Si": 3.71, "Ti": 4.37, "Zr": 4.99}}, "run_times": ["r²SCAN+rVV10 relaxation, perturbation theory with a field and Allen–Feldman sums in our DFT code (102 atoms): 610 s on 16 vCPUs (AMD EPYC)."]}